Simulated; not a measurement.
{"material": "amorphous Si₂N₂O", "defect": "Si in place of N", "method": "These results are calculated by density functional theory, in the hybrid HSE06 unless a key names another functional. The film is modelled by 6 periodic cells, with no surface, which were chosen from 32 for a low energy, a wide gap and few dangling bonds. First the learned potential PET-MAD-S 1.6 quenched 1 from the melt at about 60 K/ps, with springs to keep hot anions from pairing; learned NEP potentials quenched 5 from the melt at about 4 K/ps and a chosen density, with springs against gas molecules, and the learned PET-MAD-S 1.6 annealed those. r²SCAN then aged each by keeping whichever of over 100 local disturbances lowered it, and r²SCAN+rVV10 relaxed it to zero stress. Plain r²SCAN then relaxed its atoms once more. Each site is a random N atom of a cell. The film only relaxes about the defect, and isn't melted or annealed with it, so an impurity that was there during growth may be bonded otherwise. Our plane-wave PAW DFT code relaxed each charge at fixed volume and spin, first in r²SCAN (500 eV) from distorted starts and from the neighbouring charges' structures, and then in HSE06 (450 eV) from the best of those, at the k-point (¼, ¼, ¼), with Γ too for the band edges. Spin–orbit coupling and zero-point motion are left out. Charged cells have Kumagai and Oba's correction, and vertical levels that of Gake et al., both in our own code, with the film's dielectric constants from perturbation theory in r²SCAN, at Γ in one to three of its cells.", "known_error": "In our tests, mostly on vacancies, H and main-group guests in oxides and nitrides, a site's thermodynamic level in HSE06 moved by 0.05 eV in VASP at the same structures (root mean square), by 0.2 in a cell four times as large, and by 0.2 with 60% more starts, which moved a mean of six sites by 0.1. Most hardly moved, and a few by 1 eV or more. Those starts moved HSE06's vertical levels by 0.4 eV, and formation energies in both HSE06 and r²SCAN by 0.2, apart from two sites in Si₃N₄. Where we compared them, HSE06's gaps of such cells lay from about 1.5 eV under measured ones (SiO₂ and AlN) to about 1 over (Nb₂O₅), so whether a level near an edge is in a real film's gap isn't settled.", "check_against_measurements": "We found no measured level of an identified defect in an amorphous nitride. In HSE06, eleven vertical levels in amorphous oxides were 0.9 eV from measured absorption, photoemission and detrapping energies (root mean square), which misses our bar of 0.6, though an absorption also has the attraction that these leave out. The error in a change was 1.2 eV, against 2.1 for predicting none. HSE06's thermodynamic levels in two silicate glasses failed against redox potentials in melts: under 80% of pairs were in order, and changes were worse than predicting none. A melt compensates each charge and these cells don't, and the errors follow the defect's charge, by about 1 eV for each unit.", "warnings": ["Some of these results are doubtful; see the notes after them."], "definitions": "A level is the Fermi level at which two relaxed charges are equal in energy, whatever barrier lies between them. A vertical level keeps the atoms of its first charge, and has no attraction between electron and hole. Each method's edges are its own highest filled and lowest empty levels of the same cell with nothing added. They can be tail states, and they and the film's own traps can lie on the miscoordinated atoms that a fast quench leaves. U is the level at which a charge gains an electron less that at which it loses one. It is given only at sites where every carrier is on or beside the defect, so its mean needn't be the difference of the mean levels. A carrier counts as spread if under about half of it lies in a sphere of 15 atoms' volume. So small a cell can't hold a shallow, hydrogen-like state. A state with no unpaired electron is spin-restricted. Each method has its own state of each charge, which is the lowest that it found, except that one with a spread carrier has to be 0.7 eV lower to count, and one with a carrier trapped elsewhere 0.5 eV. Charges that weren't tried can be lower, as the film itself can trap further carriers. A bond is any contact within 0.45 Å of the covalent radii's sum that no third atom bridges at over 80°. Formation energies have the Fermi level at the method's own valence edge, and exchange atoms with Si and N₂ molecules. They leave out what the glass itself gained, where undoing the defect shows a gain. An atom's spin or share is that in its Voronoi cell.", "charges_tried": ["+2", "+1", "0", "−1"], "site": "4 of 6", "place_angstrom": [9.08, 0.67, 4.9], "bonds_of_the_N_that_was_there_in_r2scan": "Si at 1.67, Si at 1.71, Si at 1.73 Å", "the_host_cells_atoms_by_number_of_bonds_in_r2scan": {"N": {"2": 1, "3": 42, "4": 1}, "O": {"2": 21, "3": 1}, "Si": {"4": 43, "5": 1}}, "structure_before_relaxing_made_from_the_r2scan_host": {"lattice_angstrom": [[10.914, -0.054, 0.13], [-0.053, 10.966, 0.241], [0.13, 0.241, 10.804]], "positions_angstrom": {"N1": [7.07, 7.89, 7.65], "N2": [8.35, 8.56, 3.06], "N3": [9.15, 5.31, 3.82], "N4": [4.66, 2.95, 1.29], "N5": [0.16, 7.31, 9.92], "N6": [0.18, 7.77, 3.77], "N7": [9.4, 1.36, 2.13], "N8": [4.72, 7.59, 9.45], "N9": [7.15, 4.11, 5.3], "N10": [1.96, 6.48, 0.44], "N11": [10.13, 6.5, 1.86], "N12": [2.48, 6.41, 8.42], "N13": [0.32, 10.53, 9.38], "N14": [7.04, 9.57, 5.29], "N15": [10.69, 0.41, 7.08], "N16": [4.58, 2.88, 9.33], "N17": [0.65, 8.8, 1.21], "N18": [1.11, 5.06, 3.79], "N19": [4.57, 0.67, 7.57], "N20": [6.7, 1.43, 5.86], "N21": [6.26, 9.37, 9.93], "N22": [10.74, 10.15, 3.73], "N23": [9.74, 8.45, 8.15], "N24": [2.72, 9.41, 2.91], "N25": [6.81, 4.29, 10.28], "N26": [0.22, 2.04, 4.36], "N27": [8.83, 8.58, 10.92], "N28": [4.14, 2.86, 6.56], "N29": [2.09, 1.67, 8.58], "N30": [4.63, 4.91, 4.65], "N31": [6.81, 4.12, 2.55], "N32": [9.22, 5.74, 6.67], "N33": [9.28, 2.9, 6.58], "N34": [4.42, 7.42, 1.33], "N35": [1.86, 0.17, 0.3], "N36": [9.03, 4.03, 0.93], "N37": [4.16, 11.0, 5.42], "N38": [3.83, 0.69, 2.48], "N39": [4.1, 5.25, 10.42], "N40": [7.07, 0.14, 3.15], "N41": [5.15, 9.08, 3.41], "N42": [2.75, 3.19, 3.56], "N43": [4.99, 5.14, 7.8], "O44": [4.12, 9.87, 0.55], "O45": [9.26, 8.27, 5.68], "O46": [2.71, 5.19, 6.16], "O47": [7.08, 1.91, 0.96], "O48": [8.5, 10.62, 9.13], "O49": [2.2, 10.32, 7.25], "O50": [0.53, 4.55, 7.42], "O51": [0.39, 3.21, 2.02], "O52": [0.66, 7.03, 6.59], "O53": [3.16, 6.91, 3.8], "O54": [2.4, 3.08, 10.89], "O55": [7.64, 10.5, 0.95], "O56": [7.62, 6.35, 1.67], "O57": [9.33, 3.99, 8.99], "O58": [6.92, 3.19, 7.84], "O59": [5.27, 2.46, 3.88], "O60": [7.24, 6.82, 5.12], "O61": [8.61, 6.26, 9.69], "O62": [4.64, 9.01, 7.33], "O63": [10.91, 2.27, 10.65], "O64": [2.31, 8.95, 9.78], "O65": [3.49, 5.1, 2.18], "Si66": [10.14, 1.57, 5.9], "Si67": [4.92, 8.69, 10.79], "Si68": [10.18, 0.81, 3.57], "Si69": [3.12, 10.66, 1.51], "Si70": [9.83, 4.28, 7.47], "Si71": [10.1, 2.67, 1.21], "Si72": [4.06, 10.4, 3.85], "Si73": [8.49, 4.71, 10.17], "Si74": [4.24, 4.56, 6.29], "Si75": [7.34, 8.14, 6.09], "Si76": [5.95, 3.99, 4.05], "Si77": [0.45, 7.12, 0.78], "Si78": [3.76, 2.05, 8.1], "Si79": [3.02, 5.13, 3.75], "Si80": [7.46, 0.29, 4.84], "Si81": [9.49, 7.61, 9.65], "Si82": [1.08, 3.31, 3.5], "Si83": [1.27, 9.93, 10.63], "Si84": [4.96, 1.43, 6.0], "Si85": [6.85, 9.4, 3.58], "Si86": [3.91, 3.59, 10.72], "Si87": [3.82, 10.33, 7.02], "Si88": [7.53, 2.85, 6.39], "Si89": [4.01, 2.37, 2.79], "Si90": [1.83, 7.37, 9.63], "Si91": [4.12, 6.09, 8.93], "Si92": [8.19, 5.49, 5.26], "Si93": [9.91, 10.19, 8.44], "Si94": [7.82, 0.76, 1.75], "Si95": [9.74, 8.76, 4.12], "Si96": [0.96, 9.08, 2.88], "Si97": [5.79, 8.5, 8.45], "Si98": [8.3, 4.97, 2.28], "Si99": [8.69, 7.56, 1.66], "Si100": [5.88, 3.93, 8.82], "Si101": [3.5, 6.02, 0.91], "Si102": [1.57, 5.78, 7.13], "Si103": [6.31, 3.32, 1.07], "Si104": [1.55, 1.88, 10.25], "Si105": [3.93, 7.98, 2.88], "Si106": [10.0, 7.32, 6.88], "Si107": [7.79, 9.88, 10.4], "Si108": [1.26, 0.34, 7.84], "Si109": [10.73, 6.05, 3.49], "Si110": [9.08, 0.67, 4.9]}}, "gap_in_hse06_ev": 4.78, "gap_in_r2scan_ev": 3.81, "levels": [{"charges": "+2/+1", "above_valence_edge_in_hse06_ev": 0.0, "below_conduction_edge_in_hse06_ev": 4.78, "above_valence_edge_in_r2scan_ev": -0.56, "notes_on_hse06": ["Here it lies below the valence edge, so charge +2 is at best metastable."]}, {"charges": "+1/0", "above_valence_edge_in_hse06_ev": 1.76, "below_conduction_edge_in_hse06_ev": 3.02, "above_valence_edge_in_r2scan_ev": 1.12, "notes_on_hse06": ["Here the spin changes on the atoms beside the Si, and hardly on the Si itself."]}, {"charges": "0/−1", "above_valence_edge_in_hse06_ev": 2.02, "below_conduction_edge_in_hse06_ev": 2.76, "above_valence_edge_in_r2scan_ev": 1.49, "notes_on_hse06": ["Here the spin changes on the atoms beside the Si, and hardly on the Si itself."]}], "vertical_levels": [{"from_charge": "+2", "to_charge": "+1", "above_valence_edge_in_hse06_ev": 1.5, "below_conduction_edge_in_hse06_ev": 3.28}, {"from_charge": "+1", "to_charge": "0", "above_valence_edge_in_hse06_ev": 3.16, "below_conduction_edge_in_hse06_ev": 1.62}, {"from_charge": "0", "to_charge": "+1", "above_valence_edge_in_hse06_ev": 0.57, "below_conduction_edge_in_hse06_ev": 4.2}, {"from_charge": "0", "to_charge": "−1", "above_valence_edge_in_hse06_ev": 3.0, "below_conduction_edge_in_hse06_ev": 1.77}, {"from_charge": "−1", "to_charge": "0", "above_valence_edge_in_hse06_ev": 1.18, "below_conduction_edge_in_hse06_ev": 3.6}], "u_by_charge_in_hse06_ev": {"+1": 1.76, "0": 0.26}, "states_in_hse06": [{"charge": "+2", "unpaired_electrons": 1, "carriers": "on or beside the defect", "formation_energy_in_r2scan_ev": 5.94, "correction_included_in_hse06_ev": 1.15, "bonds_of_the_added_Si": "N at 1.79, Si at 2.30, Si at 2.52 Å", "new_bonds_between_anions": ["N15–Si110 at 1.79 Å"], "atoms_with_most_spin": [{"atom": "Si110", "spin": 0.41}, {"atom": "Si95", "spin": 0.11, "from_the_added_atom_angstrom": 2.8, "bonds": "N at 1.72, O at 1.75, N at 1.76, N at 1.86 Å"}, {"atom": "N22", "spin": 0.11, "from_the_added_atom_angstrom": 2.9, "bonds": "Si at 1.67, Si at 1.79, Si at 1.86 Å"}], "other_minima": [{"uncorrected_energy_over_this_in_hse06_ev": -0.23, "unpaired_electrons": 1, "carriers": "some trapped elsewhere in the film"}], "unpaired_electrons_tried_in_either_method": [1, 3], "starts": {"HSE06": 2, "r²SCAN": 14}, "largest_force_ev_per_angstrom": 0.023, "relaxed_positions_of_atoms_that_moved_over_0.15_angstrom": {"N5": [0.11, 7.14, 10.01], "N7": [9.52, 1.37, 1.89], "N13": [0.25, 10.57, 9.14], "N15": [11.16, 0.84, 6.56], "N22": [10.81, 10.28, 3.69], "N23": [9.64, 8.22, 8.3], "N26": [0.04, 2.27, 4.04], "N40": [7.46, 0.18, 3.31], "N41": [5.23, 9.19, 3.34], "O44": [4.0, 9.83, 0.44], "O45": [9.21, 8.11, 5.74], "O48": [8.47, 10.55, 9.32], "O51": [0.44, 3.34, 1.8], "O55": [7.52, 10.39, 1.11], "O61": [8.44, 6.22, 9.77], "O63": [10.95, 2.36, 10.48], "O64": [2.12, 8.91, 9.66], "Si66": [10.48, 2.11, 5.78], "Si68": [10.46, 0.92, 3.18], "Si71": [10.14, 2.77, 1.02], "Si80": [7.62, 0.22, 5.03], "Si81": [9.42, 7.47, 9.81], "Si82": [1.12, 3.52, 3.25], "Si83": [1.17, 9.95, 10.51], "Si93": [9.72, 9.92, 8.52], "Si95": [9.76, 8.85, 4.26], "Si106": [9.92, 7.21, 6.97], "Si107": [7.72, 9.78, 10.54], "Si108": [1.32, 0.37, 7.71], "Si110": [9.83, -0.27, 6.11]}}, {"charge": "+1", "unpaired_electrons": 0, "carriers": "on or beside the defect", "lowest_of_the_charges_tried_at_fermi_levels": "below 1.76 eV", "formation_energy_in_r2scan_ev": 5.38, "correction_included_in_hse06_ev": 0.32, "bonds_of_the_added_Si": "N at 1.82, Si at 2.32, Si at 2.38, Si at 2.49 Å", "new_bonds_between_anions": ["N15–Si110 at 1.82 Å"], "other_minima": [{"uncorrected_energy_over_this_in_hse06_ev": 1.01, "unpaired_electrons": 2, "carriers": "some trapped elsewhere in the film"}], "unpaired_electrons_tried_in_either_method": [0, 2], "starts": {"HSE06": 2, "r²SCAN": 18}, "largest_force_ev_per_angstrom": 0.047, "relaxed_positions_of_atoms_that_moved_over_0.15_angstrom": {"N2": [8.48, 8.67, 3.2], "N5": [0.1, 7.11, 10.04], "N6": [0.21, 8.0, 3.86], "N7": [9.49, 1.43, 1.89], "N11": [10.18, 6.58, 1.99], "N13": [0.23, 10.56, 9.09], "N15": [11.18, 0.75, 6.46], "N18": [1.16, 5.24, 3.72], "N22": [11.0, 10.44, 3.54], "N23": [9.64, 8.2, 8.32], "N26": [-0.01, 2.35, 4.06], "N32": [9.09, 5.61, 6.78], "N35": [1.78, 0.17, 0.17], "N40": [7.43, 0.21, 3.33], "N41": [5.25, 9.21, 3.33], "O44": [4.02, 9.85, 0.41], "O45": [9.14, 7.94, 5.76], "O48": [8.47, 10.54, 9.28], "O51": [0.46, 3.3, 1.81], "O52": [0.54, 6.9, 6.63], "O53": [3.3, 7.0, 3.81], "O55": [7.54, 10.45, 1.08], "O56": [7.66, 6.44, 1.85], "O60": [7.11, 6.74, 5.13], "O61": [8.42, 6.24, 9.8], "O63": [10.94, 2.38, 10.48], "O64": [2.1, 8.89, 9.64], "Si66": [10.38, 1.99, 5.75], "Si68": [10.57, 1.02, 3.09], "Si71": [10.13, 2.8, 1.01], "Si80": [7.65, 0.23, 5.05], "Si81": [9.42, 7.48, 9.84], "Si82": [1.09, 3.56, 3.29], "Si83": [1.16, 9.95, 10.47], "Si85": [6.97, 9.47, 3.65], "Si93": [9.7, 9.91, 8.44], "Si95": [9.81, 9.0, 4.41], "Si99": [8.75, 7.64, 1.84], "Si106": [9.87, 7.14, 7.01], "Si107": [7.75, 9.8, 10.53], "Si108": [1.31, 0.35, 7.65], "Si109": [10.72, 6.23, 3.6], "Si110": [9.87, -0.41, 5.97]}}, {"charge": "0", "unpaired_electrons": 1, "carriers": "on or beside the defect", "lowest_of_the_charges_tried_at_fermi_levels": "above 1.76 eV and below 2.02 eV", "formation_energy_in_r2scan_ev": 6.5, "bonds_of_the_added_Si": "N at 1.82, Si at 2.30, Si at 2.39, Si at 2.40 Å", "new_bonds_between_anions": ["N15–Si110 at 1.82 Å"], "atoms_with_most_spin": [{"atom": "Si68", "spin": 0.25, "from_the_added_atom_angstrom": 3.0, "bonds": "N at 1.67, N at 1.70, N at 1.75 Å"}, {"atom": "Si110", "spin": 0.12}, {"atom": "Si66", "spin": 0.11, "from_the_added_atom_angstrom": 2.5, "bonds": "N at 1.66, N at 1.67, N at 1.69 Å"}, {"atom": "Si80", "spin": 0.11, "from_the_added_atom_angstrom": 2.4, "bonds": "N at 1.70, N at 1.73, N at 1.76, Si at 2.40 Å"}], "unpaired_electrons_tried_in_either_method": [1], "starts": {"HSE06": 1, "r²SCAN": 12}, "largest_force_ev_per_angstrom": 0.024, "relaxed_positions_of_atoms_that_moved_over_0.15_angstrom": {"N2": [8.46, 8.66, 3.22], "N5": [0.1, 7.09, 10.06], "N6": [0.21, 8.0, 3.87], "N7": [9.48, 1.48, 2.03], "N11": [10.18, 6.58, 2.01], "N13": [0.23, 10.54, 9.11], "N15": [11.11, 0.76, 6.5], "N18": [1.21, 5.28, 3.72], "N22": [10.93, 10.4, 3.55], "N23": [9.63, 8.16, 8.34], "N26": [0.16, 2.43, 4.07], "N27": [8.84, 8.53, 11.07], "N32": [9.09, 5.59, 6.79], "N35": [1.79, 0.15, 0.17], "N40": [7.44, 0.18, 3.38], "N41": [5.24, 9.23, 3.31], "O44": [4.03, 9.87, 0.42], "O45": [9.13, 7.94, 5.79], "O47": [7.04, 1.87, 1.11], "O48": [8.48, 10.52, 9.3], "O51": [0.46, 3.48, 1.79], "O52": [0.54, 6.89, 6.65], "O53": [3.33, 7.01, 3.82], "O55": [7.6, 10.46, 1.11], "O56": [7.66, 6.43, 1.87], "O60": [7.11, 6.69, 5.14], "O61": [8.43, 6.2, 9.82], "O64": [2.11, 8.88, 9.65], "O65": [3.63, 5.19, 2.21], "Si66": [10.35, 1.97, 5.65], "Si68": [10.39, 0.99, 3.39], "Si71": [10.14, 2.79, 1.1], "Si75": [7.35, 7.99, 6.12], "Si79": [3.11, 5.27, 3.75], "Si80": [7.63, 0.15, 5.13], "Si81": [9.42, 7.45, 9.86], "Si82": [1.14, 3.61, 3.26], "Si83": [1.16, 9.94, 10.48], "Si93": [9.7, 9.87, 8.44], "Si95": [9.84, 9.06, 4.39], "Si99": [8.75, 7.63, 1.86], "Si106": [9.86, 7.13, 7.02], "Si107": [7.76, 9.8, 10.56], "Si108": [1.26, 0.37, 7.65], "Si109": [10.74, 6.23, 3.61], "Si110": [9.8, -0.4, 6.0]}}, {"charge": "−1", "unpaired_electrons": 0, "lowest_of_the_charges_tried_at_fermi_levels": "above 2.02 eV", "formation_energy_in_r2scan_ev": 7.99, "correction_included_in_hse06_ev": 0.18, "bonds_of_the_added_Si": "N at 1.82, Si at 2.28, Si at 2.32, Si at 2.39 Å", "new_bonds_between_anions": ["N15–Si110 at 1.82 Å"], "unpaired_electrons_tried_in_either_method": [0], "starts": {"HSE06": 1, "r²SCAN": 7}, "largest_force_ev_per_angstrom": 0.043, "relaxed_positions_of_atoms_that_moved_over_0.15_angstrom": {"N2": [8.47, 8.66, 3.23], "N5": [0.11, 7.08, 10.08], "N6": [0.21, 8.01, 3.88], "N7": [9.49, 1.5, 2.09], "N11": [10.19, 6.58, 2.02], "N13": [0.24, 10.52, 9.13], "N14": [6.93, 9.43, 5.39], "N15": [11.04, 0.77, 6.55], "N18": [1.25, 5.32, 3.7], "N22": [10.93, 10.41, 3.54], "N23": [9.63, 8.13, 8.37], "N26": [0.25, 2.48, 4.08], "N27": [8.84, 8.52, 11.09], "N32": [9.1, 5.57, 6.8], "N40": [7.47, 0.16, 3.43], "N41": [5.24, 9.26, 3.29], "N42": [2.79, 3.35, 3.44], "O44": [4.04, 9.9, 0.42], "O45": [9.11, 7.93, 5.81], "O47": [7.04, 1.85, 1.16], "O48": [8.51, 10.5, 9.31], "O51": [0.47, 3.53, 1.78], "O52": [0.53, 6.89, 6.66], "O53": [3.36, 7.03, 3.82], "O55": [7.63, 10.47, 1.12], "O56": [7.67, 6.42, 1.89], "O60": [7.12, 6.66, 5.15], "O61": [8.44, 6.18, 9.84], "O64": [2.12, 8.87, 9.66], "O65": [3.72, 5.22, 2.21], "Si66": [10.31, 1.94, 5.57], "Si68": [10.34, 1.02, 3.51], "Si75": [7.34, 7.97, 6.12], "Si79": [3.14, 5.27, 3.73], "Si80": [7.63, 0.09, 5.22], "Si81": [9.43, 7.43, 9.89], "Si82": [1.17, 3.64, 3.25], "Si83": [1.17, 9.94, 10.48], "Si85": [6.95, 9.46, 3.68], "Si93": [9.72, 9.84, 8.44], "Si94": [7.94, 0.77, 1.9], "Si95": [9.86, 9.12, 4.39], "Si99": [8.76, 7.63, 1.89], "Si105": [4.04, 8.09, 2.83], "Si106": [9.85, 7.12, 7.03], "Si107": [7.79, 9.81, 10.58], "Si108": [1.22, 0.38, 7.65], "Si109": [10.76, 6.25, 3.62], "Si110": [9.74, -0.39, 6.04]}}], "notes_on_the_results": {"warnings": ["In Si₃N₄, in both HSE06 and r²SCAN, a longer search lowered a few sites of defects in place of N by 2 eV or more, as the network rebonded about them, so these formation energies are the least settled."]}}